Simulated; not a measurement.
{"formula": "C6Br2F4", "space_group": "P2_1/c", "property": "band gap", "method": {"name": "HSE06, without phonons or spin–orbit coupling, but for the values that name the coupling", "program": "dft", "known_error": "In our tests on crystals of molecules or rare-gas atoms, HSE06's gap was 2 to 4.6 eV narrower than our G₀W₀'s and 3.8 narrower than one measured band gap, though 0.3 above one edge of absorption."}, "notes": ["Coordinates of k are in the reciprocal axes of the conventional cell."], "values": {"band_gap_eV": 4.32, "gap_type": "direct", "valence_top_at": "Γ", "conduction_bottom_at": "Γ", "least_direct_gap_eV": 4.32, "band_gap_with_spin_orbit_eV": 4.32}, "structure": {"cell": {"a": 6.028, "b": 24.15, "c": 5.006, "beta": 94.79}, "sites": [["C", "4e", 0.0173, 0.1794, 0.1779], ["C", "4e", 0.0623, 0.1071, 0.8586], ["C", "4e", 0.1378, 0.5834, 0.582], ["C", "4e", 0.1394, 0.1551, 0.9869], ["C", "4e", 0.1844, 0.657, 0.2613], ["C", "4e", 0.2592, 0.6089, 0.3922], ["Br", "4e", 0.2462, 0.5201, 0.7633], ["Br", "4e", 0.3523, 0.692, 0.0126], ["F", "4e", 0.0966, 0.2248, 0.3012], ["F", "4e", 0.1823, 0.085, 0.6748], ["F", "4e", 0.3288, 0.1782, 0.9246], ["F", "4e", 0.4532, 0.5872, 0.3379]], "relaxed_in": "r²SCAN+rVV10", "starting_structure": "a measured one from the Crystallography Open Database"}, "ground_state": {"method": "r²SCAN+rVV10", "program": "dft", "energy_above_hull_meV_per_atom": 286, "band_gap_eV": 3.38, "magnetic_order": "none"}, "notes_on_the_results": {"notes": ["The valence bands are as high at the zone-boundary point k = (0.5, 0, 0), to within 0.01 eV.", "Spin–orbit coupling doesn't change the gap in r²SCAN on this structure, and so is taken not to change HSE06's."]}, "run_times": {"this_property": ["HSE06 single point with band energies (48 atoms, 12 k-points, bands at 7 k-points): 53 s on 32 vCPUs (Intel Xeon).", "r²SCAN single point, 2 runs (48 atoms): 5 s (18 k-points) and 10 s (56 k-points) on 16 vCPUs (AMD EPYC).", "r²SCAN single point with band energies, 2 runs (48 atoms, 18 k-points): 7 s (bands at 20 k-points) and 53 s (bands at 68 k-points) on 16 vCPUs.", "r²SCAN+SOC single point with band energies (48 atoms, 18 k-points, with a search for the band edges over many further k-points): 54 s on 16 vCPUs (Intel Xeon).", "Together these used 63 vCPU-minutes.", "Of these, the runs added for a study of the band edges with spin–orbit coupling (methods run: r²SCAN, r²SCAN+SOC) used 34 vCPU-minutes.", "A calculation may also rest on runs that weren't added for it."]}}